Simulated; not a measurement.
{"formula": "CaYAuTe3", "space_group": "Pnma", "property": "electric field gradients and quadrupole couplings", "method": {"name": "r²SCAN+rVV10", "program": "dft", "known_error": "These runs use's own PAW data, which differ from the ground state's."}, "notes": ["The gradients are for atoms at rest. Vzz is the tensor's principal value of largest size. A coupling is the size of eQVzz/h, for the isotope's tabulated quadrupole moment Q (Stone, IAEA, INDC(NDS)-0833, 2021). A site's number counts its element's sites in the structure's order.", "Spin–orbit coupling is left out, which can move the gradients at and beside Au and Te. In our tests it moved some heavy elements' by next to nothing, and Bi's in Bi₂Se₃ by over half.", "The remaining notes are on the crystal's structure and ground state.", "Without spin–orbit coupling, a narrow gap in r²SCAN+rVV10 of a compound of Sb, Te, Hg or Tl can be too wide as well as too narrow.", "With spin–orbit coupling a gap in r²SCAN+rVV10 is usually too narrow, so it needn't be nearer the real one than the gap without."], "caution": "Some of these results are doubtful; see the notes after them.", "values": {"sites": {"Ca": {"Vzz_1e21_V_per_m2": -1.14, "asymmetry": 0.84, "isotope": "43Ca", "quadrupole_coupling_size_MHz": 1.13, "highest_NQR_line_MHz": 0.223}, "Y": {"Vzz_1e21_V_per_m2": -1.7, "asymmetry": 0.46}, "Au": {"Vzz_1e21_V_per_m2": 6.68, "asymmetry": 0.54, "Vzz_axis": "towards a neighbouring Te", "isotope": "197Au", "quadrupole_coupling_size_MHz": 88.4, "highest_NQR_line_MHz": 46.3}, "Te1": {"Vzz_1e21_V_per_m2": -2.99, "asymmetry": 0.07}, "Te2": {"Vzz_1e21_V_per_m2": 30.1, "asymmetry": 0.11}, "Te3": {"Vzz_1e21_V_per_m2": 31.0, "asymmetry": 0.88}}}, "structure": {"cell": {"a": 14.134, "b": 4.25, "c": 11.637}, "sites": [["Ca", "4c", 0.2117, 0.25, 0.0571], ["Y", "4c", 0.0056, 0.25, 0.3249], ["Au", "4c", 0.496, 0.25, 0.5882], ["Te", "4c", 0.1169, 0.25, 0.5566], ["Te", "4c", 0.3514, 0.25, 0.7491], ["Te", "4c", 0.3719, 0.25, 0.3781]], "relaxed_in": "r²SCAN+rVV10", "starting_structure": "a calculated one from the Open Quantum Materials Database"}, "ground_state": {"method": "r²SCAN+rVV10", "program": "dft", "energy_above_hull_meV_per_atom": 28, "magnetic_order": "none"}, "notes_on_the_results": {"notes": ["By Löwdin's projections in the DFT code, Au's d orbitals hold 9.76 electrons, and dxy + dx²−y² − (dxz + dyz)/2 − dz² is 0.00, with z along the axis of Vzz. These counts move charge from anions to cations, so they compare only between sites with like neighbours, and to about 0.03 electron. A positive imbalance makes Vzz more positive, but uneven p orbitals, which aren't counted, often outweigh it.", "The gradient at Au is less sure than the known error says. Those of linear gold(I) were 11 to 38% too small, and those of square-planar gold(III) up to 1.9 mm/s off, most of all where the measured one is near zero.", "Where the asymmetry is near 1, Vzz's sign and axis say little.", "The remaining notes are on the crystal's structure and ground state.", "The ground state's band edges weren't searched for again with spin–orbit coupling, so its gap with that may be too wide."]}, "run_times": {"this_property": ["r²SCAN+rVV10 single point with electric field gradients (24 atoms, 56 k-points): 1.7 min on 4 vCPUs (Intel Xeon).", "r²SCAN+rVV10 single point (24 atoms, 56 k-points): 23 s on 16 vCPUs (AMD EPYC).", "Together these used 13 vCPU-minutes."]}}